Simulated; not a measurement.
{"formula": "La2NiZn", "space_group": "P2_1/m", "property": "optical response and colour of a metal", "method": {"name": "r²SCAN", "program": "dft", "known_error": "In our tests on 21 metals, its reflectance near 633 nm missed the measured one by 4 percentage points in the median, but by 19 to 28 in copper, TiN and AuAl₂, and in an earlier test by 38 in VN."}, "notes": ["The spectrum is that of independent particles, without local fields or spin–orbit coupling. The free electrons' damping isn't calculated, but taken as 0.1 eV. The transitions between bands are smeared by 0.1 eV, and their lifetimes, which would smooth peaks and dips, are left out.", "A reflectance is a flat surface's at normal incidence, and the colour is that of its mirror reflection in daylight. They and ε are means over polarisations. The film is free-standing and has that mean ε, and the sunlight is AM1.5G. The sphere is far smaller than the wavelength, and a value for a range is a mean over photon energy.", "r²SCAN misplaces the f levels of La, so the transitions from or to them are unreliable.", "The lowest plasmon is taken as the first energy at which ε₁ rises through zero with an ε₂ under 2, or under 5 if that zero is sharp. The strongest peak of energy loss can lie far higher. Over 8 eV ε₁ often grazes zero, so the plasmon can be many eV wide, and another zero could have counted. Its energy hasn't been tested against measurement."], "structure": {"cell": {"a": 6.112, "b": 4.622, "c": 7.676, "beta": 110.38}, "sites": [["La", "2e", 0.2162, 0.25, 0.44], ["La", "2e", 0.2472, 0.25, 0.9287], ["Ni", "2e", 0.5579, 0.25, 0.2736], ["Zn", "2e", 0.6594, 0.25, 0.78]], "relaxed_in": "r²SCAN", "starting_structure": "a calculated one from the Alexandria database"}, "values": {"unscreened_plasma_energy_of_free_electrons_eV": 2.57, "least_unscreened_plasma_energy_over_polarisations_eV": 2.08, "polarisation_of_plasmon_and_onset": "in the direction in which the crystal conducts best", "lowest_plasmon_eV": 11.75, "interband_onset_eV": null, "reflectance_percent": {"450 nm": 52, "550 nm": 56, "633 nm": 56, "650 nm": 58}, "permittivity_at_633_nm": {"ε1": -4.5, "ε2": 16}, "interband_ε2": {"0.5 eV": 78, "0.75 eV": 56, "1 eV": 47, "1.25 eV": 34, "1.5 eV": 25, "2 eV": 16, "3 eV": 11, "5 eV": 5.0}, "plasmonic_quality_−ε1/ε2_at_633_nm": 0.28, "colour_CIELAB": {"L*": 79, "a*": -1, "b*": 3, "C*": 4}, "sunlight_absorbed_by_an_opaque_piece_percent": 39, "daylight_through_a_10_nm_film_percent": 27, "width_of_hyperbolic_range_eV": 0.0, "absorption_of_a_small_sphere_in_water_um2_per_um3": {"400 to 700 nm": 20, "700 to 1350 nm": 5.1}, "mean_interband_ε2_from_800_to_2500_nm": 45}, "ground_state": {"method": "r²SCAN", "program": "dft", "energy_above_hull_meV_per_atom": 19, "magnetic_order": "none"}, "notes_on_the_results": {"notes": ["The free electrons' plasma energy is 2.57 eV (2.8 along b, 2.7 at 26° from a and 2.1 at 47° from c). The plasmon is given for light polarised in the direction in which the crystal conducts best. That polarisation's ε₁ first rises through zero at 5.65 eV, but with an ε₂ of 3.6 that is too damped to count as a plasmon. With such a loss a zero counts only if its width is under a fifth of its energy, and this one's width is more than that energy. The lowest zero that is sharp, or has little loss, is the plasmon at 11.75 eV.", "For light polarised in the direction in which the crystal conducts best, the ε₂ of the transitions between bands is already over 1 at 0.3 eV, the lowest energy that is looked at, so no onset is given. A clear window, in which it stays under 1 just above the plasmon, is looked for only where the plasmon lies under 5 eV.", "At 633 nm, depending on the polarisation, the reflectance runs from 53 to 62%, a contrast of 9 points.", "The absorption of a small sphere of it in water has no strong, clear peak between 0.5 and 5 eV, but rises to 107 μm² per μm³ by 5 eV. The sphere's plasmon needs ε₁ near −3.5 and a small ε₂.", "From 0.3 eV, the lowest energy that is looked at, to 0.99 eV, ε₁ is negative for one polarisation and positive for another, and that is the widest of several such stretches. But to count as hyperbolic it has to be larger in size than ε₂ in both, and no such range is 0.05 eV wide. Within that stretch it comes nearest at 0.40 eV, where ε is −26 + 90i along b and 26 + 93i at 41° from c."]}, "run_times": {"this_property": ["r²SCAN single point with independent-particle optics (8 atoms, 294 k-points, 115 empty bands): 85 min on 4 vCPUs (AMD EPYC)."]}}